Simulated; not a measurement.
{"formula": "La2Cu3Zn2", "space_group": "C2/m", "property": "Bader charges", "method": {"name": "r²SCAN, with Bader's analysis of the density", "program": "our DFT code", "known_error": "In our tests on over 100 crystals, our DFT code's and VASP's mean charges of an element differed by 0.01 e in the median, and by about 0.3 e at most, in perchlorates, where our DFT code's match a calculation with all the electrons."}, "notes": ["Sites are numbered by element in the order of the structure's list, and are given only where an element's atoms differ by 0.05 e or more.", "A Bader charge is not an oxidation state: in a salt it's usually smaller, and in an alloy it also counts how the atoms share the space.", "Our own script averages the atoms' charges, and gives any maximum of the density on a bond between two like atoms of a non-metal or metalloid to those atoms.", "Electrons between the atoms, as in an electride, count as an atom's unless the density has a maximum there."], "values": {"mean_charges_e": {"La": 1.39, "Cu": -0.6, "Zn": -0.49}, "charges_of_unlike_sites_e": {"Cu1": -0.47, "Cu2": -0.66}, "mean_basin_volumes_Å3": {"La": 24.6, "Cu": 18.5, "Zn": 20.2}}, "structure": {"cell": {"a": 10.579, "b": 4.279, "c": 6.849, "beta": 110.59}, "sites": [["La", "4i", 0.3249, 0, 0.2816], ["Cu", "2a", 0, 0, 0], ["Cu", "4i", 0.0534, 0, 0.3702], ["Zn", "4i", 0.4072, 0, 0.8173]], "relaxed_in": "r²SCAN", "starting_structure": "a calculated one from the Alexandria database"}, "ground_state": {"method": "r²SCAN", "program": "our DFT code", "energy_above_hull_meV_per_atom": 55, "magnetic_order": "none"}, "notes_on_the_results": {"notes": ["The remaining notes are on the crystal's structure and ground state.", "Another structure of this formula, one from Alexandria in space group Cmcm, lies 22 meV per atom below the crystal."]}, "run_times": {"this_property": ["Our DFT code, r²SCAN single point with Bader charges (7 atoms, 576 k-points): 85 s on 4 vCPUs (Intel Xeon)."]}}